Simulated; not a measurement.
{"formula": "NaLi2Ni(CO3)(PO4)", "space_group": "P2_1", "property": "relaxed structure and formation energy", "method": {"name": "r²SCAN+U (U = 2.4 eV on Ni)", "program": "dft", "known_error": "On oxides and halides with a U in our tests, it missed measured formation enthalpies by 0.03 eV per atom and volumes by 1% on average. Its competing phases and elements may have used any of our builds. Put on one zero, their energies agreed within 0.13 meV per atom in nine of ten, but about one magnetic run in fifty ended in another state."}, "notes": ["A learned potential took the relaxation's first steps, and DFT finished it. No distortion of lower symmetry was looked for, except any that an order of spins or orbitals brings, so the crystal may be unstable against one.", "The hull is built from a list of measured and predicted phases of these elements, in the same method. Most of those were relaxed by a learned potential and then loosely by DFT, which in a few left the potential's cell as it was.", "The energies of the metals with a U, and of O₂, F₂ and Cl₂, each have a shift that is fitted to measured formation enthalpies.", "A label such as Li1 counts that element's sites, in the structure's order.", "Our list of phases has no other structure of this formula, so none was compared.", "The relaxed crystal is itself among the listed phases, one from the Materials Project.", "Its gap is called direct or indirect in the zone of the magnetic cell, which is twice as large as the crystal's primitive cell and folds its bands.", "In our tests on oxides of divalent Mn or Ni, the gap in r²SCAN with a U was mostly too narrow, by up to 1.8 eV.", "r²SCAN+U can choose the wrong magnetic order, or give one to a crystal that really has none."], "structure": {"cell": {"a": 4.985, "b": 6.482, "c": 8.37, "beta": 95.05}, "sites": [["Na", "2a", 0.23, 0, 0.267], ["Li", "2a", 0.237, 0.5248, 0.2764], ["Li", "2a", 0.2897, 0.2501, 0.8977], ["Ni", "2a", 0.2898, 0.7695, 0.6651], ["C", "2a", 0.1854, 0.7586, 0.9533], ["P", "2a", 0.2275, 0.2649, 0.5888], ["O", "2a", 0.0094, 0.7827, 0.8316], ["O", "2a", 0.0817, 0.7414, 0.4431], ["O", "2a", 0.1084, 0.7338, 0.0937], ["O", "2a", 0.2945, 0.4533, 0.6984], ["O", "2a", 0.3429, 0.0822, 0.6923], ["O", "2a", 0.3494, 0.28, 0.4282], ["O", "2a", 0.4353, 0.7597, 0.9257]], "relaxed_in": "r²SCAN+U (U = 2.4 eV on Ni)", "before_relaxation": {"source": "a calculated one from the Materials Project", "space_group": "P2_1", "cell": {"a": 4.96, "b": 6.441, "c": 8.359, "beta": 95.14}, "sites": [["Na", "2a", 0.2315, 0, 0.2675], ["Li", "2a", 0.2362, 0.5225, 0.2769], ["Li", "2a", 0.2873, 0.2479, 0.8972], ["Ni", "2a", 0.2899, 0.7709, 0.6658], ["C", "2a", 0.1871, 0.7579, 0.9536], ["P", "2a", 0.2271, 0.2651, 0.589], ["O", "2a", 0.0092, 0.7832, 0.8314], ["O", "2a", 0.0829, 0.7404, 0.4432], ["O", "2a", 0.1103, 0.7323, 0.0947], ["O", "2a", 0.2933, 0.4543, 0.6989], ["O", "2a", 0.3439, 0.0824, 0.6931], ["O", "2a", 0.3496, 0.2803, 0.4288], ["O", "2a", 0.4389, 0.7592, 0.9253]]}}, "values": {"formation_energy_eV_per_atom": -2.149, "energy_above_hull_meV_per_atom": 34, "band_gap_eV": 4.26, "gap_is_direct": false, "least_direct_gap_eV": 4.3, "density_g_per_cm3": 3.09, "volume_Å3_per_atom": 10.36, "magnetic_order": "antiferromagnetic", "kind_of_order_is_decided_in_this_method": true, "net_moment_μB_per_formula_unit": 0.0, "dimensions_of_bonding": 3, "is_polar": true, "nearest_neighbours_Å": {"C–O": 1.28, "P–O": 1.53, "Li–O": 1.93, "Ni–O": 2.02, "Na–O": 2.3}, "neighbours": {"Na": "7 O at 2.30 to 2.95 Å [3 more O at 3.38 to 3.46 Å]", "Li1": "5 O at 2.08 to 2.17 Å", "Li2": "4 O at 1.93 to 2.13 Å [LiO₄, with angles of 70 to 128°; 1 more O at 2.83 Å]", "Ni": "6 O at 2.02 to 2.24 Å [NiO₆ octahedron, uneven bonds, angles 62 to 107°]", "C": "3 O (1 at 1.28 and 2 at 1.29 Å)", "P": "4 O (1 at 1.53 and 3 at 1.55 Å)", "O1": "1 C at 1.29 Å, 1 Ni at 2.06 Å, 1 Li at 2.14 Å and 1 Na at 2.30 Å", "O2 and O6": "1 P at 1.53 to 1.55 Å, 1 Ni at 2.02 to 2.06 Å, 1 Li at 2.08 to 2.17 Å and 1 Na at 2.31 to 2.39 Å", "O3": "1 C at 1.28 Å, 2 Li at 1.99 and 2.10 Å and 1 Na at 2.30 Å", "O4": "1 P at 1.55 Å, 1 Ni at 2.07 Å, 1 Li at 2.13 Å and 2 Na at 2.38 and 2.67 Å", "O5": "1 P at 1.55 Å, 1 Ni at 2.05 Å and 2 Li at 2.07 and 2.12 Å", "O7": "1 C at 1.29 Å, 1 Li at 1.93 Å, 1 Ni at 2.24 Å and 1 Na at 2.95 Å"}, "shortest_distances_of_other_pairs_Å": {"Li–Ni": 2.89, "Na–Ni": 2.98, "Na–C": 3.05, "Na–P": 3.08, "Na–Li": 3.08, "Li–Li": 3.23}, "lowest_mixture_of_other_formulas": [{"formula": "Li3PO4", "space_group": "Pmn2_1", "share_of_atoms": 0.41, "formation_energy_eV_per_atom": -2.662, "structure_is_from": "the Materials Project"}, {"formula": "Na3Ni(CO3)(PO4)", "space_group": "P2_1/m", "share_of_atoms": 0.333, "formation_energy_eV_per_atom": -2.115}, {"formula": "NiCO3", "space_group": "R-3c", "share_of_atoms": 0.256, "formation_energy_eV_per_atom": -1.506, "structure_is_from": "the Materials Project"}], "energy_above_that_mixture_meV_per_atom": 34}, "notes_on_the_results": {"notes": ["Through its 7 O, Na shares a face with 1 Ni, edges with 3 Li, 1 Ni and 1 P, and corners with 2 Na, 2 Li, 1 Ni, 3 C and 2 P. Through its 5 O, Li1 shares edges with 2 Na and 1 Ni, and corners with 2 Li (Li–O–Li 101 to 104°), 2 Ni, 2 C and 3 P. Through its 4 O, Li2 shares edges with 1 Na and 1 P, and corners with 2 Na, 2 Li (Li–O–Li 101 to 104°), 3 Ni and 2 C. Through its 6 O, Ni shares a face with 1 Na, edges with 1 Na, 1 Li and 1 C, and corners with 1 Na, 5 Li and 4 P. Through its 3 O, C shares an edge with 1 Ni, and corners with 3 Na and 4 Li. Through its 4 O, P shares edges with 1 Na and 1 Li, and corners with 2 Na, 3 Li and 4 Ni.", "The formation energy is relative to bcc Na, bcc Li, Ni's fitted energy, graphite, black P (measured enthalpies usually start from red P or else from white P, which lies higher) and O₂'s fitted energy.", "Occupations of the d shells' natural orbitals, out of 1 for each spin, with U = 2.4 eV on Ni: Ni, majority 1.00 × 5 and minority 1.00 × 3, 0.14, 0.12."]}, "run_times": {"relaxation_and_ground_state": ["The learned potential PET-OMat, first guess at the structure, which DFT may not use (26 atoms): 10 s on 4 vCPUs (Intel Xeon).", "r²SCAN+U single point, 11 runs: from 9 s (26 atoms, 24 k-points, light settings) to 48 s (52 atoms, 15 k-points, spin-polarised, light settings) on 4 vCPUs, summing to 5.7 min.", "r²SCAN+U single point, 4 runs (spin-polarised, light settings): from 5 s (26 atoms, 24 k-points) to 13 s (52 atoms, 15 k-points) on 16 vCPUs, summing to 34 s.", "r²SCAN+U single point, 3 runs (spin-polarised): from 4 s (26 atoms, 144 k-points) to 5 s (52 atoms, 72 k-points) on one H100 GPU, summing to 13 s.", "r²SCAN+U relaxation (26 atoms, 36 k-points, spin-polarised, 6 steps): 5 s on one H100 GPU.", "r²SCAN+U single point with band energies (52 atoms, 72 k-points, bands at 78 k-points, spin-polarised): 2.8 min on 16 vCPUs (AMD EPYC).", "r²SCAN+U single point with band energies (52 atoms, 72 k-points, bands at 59 k-points, spin-polarised): 8 s on one H100 GPU.", "Together these used 77 vCPU-minutes and 26 s of an H100."]}}